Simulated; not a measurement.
{"formula": "InIBr2", "space_group": "C2/m", "property": "effective masses", "method": {"name": "r²SCAN+rVV10 without spin–orbit coupling or phonons, as the bare bands' conductivity masses, averaged over each edge's carriers at 300 K", "program": "The DFT code and BoltzTraP2 26.3.1", "known_error": "In our tests against HSE06 with spin–orbit coupling, r²SCAN's mean masses were 8% off for the electrons of 12 semiconductors and 13% off for the holes of nine, which were mostly too light."}, "notes": ["The layers lie in the ab plane.", "A carrier's mass is the harmonic mean over directions.", "The distance to the next band is the least at one k-point, among the states within 0.1 eV of the edge.", "Spin–orbit coupling on its heavy atoms can change the masses markedly.", "Coordinates of k are in the reciprocal axes of the conventional cell.", "The remaining notes are on the crystal's structure and ground state.", "The gap of a halide in r²SCAN+rVV10 is typically 25 to 35% too narrow, by our tests.", "With spin–orbit coupling a gap in r²SCAN+rVV10 is usually too narrow, so it needn't be nearer the real one than the gap without."], "values": {"electron_mass_mₑ": 1.1, "electron_masses_by_direction_mₑ": {"at 15° from [101]": 0.73, "at 15° from [10−1]": 0.85, "along b": 3.7}, "electron_mass_within_layers_mₑ": 1.4, "electron_density_of_states_mass_mₑ": 2.5, "effective_density_of_conduction_states_at_300_K_per_cm3": 9.7e+19, "conduction_bottom_at": "near k = (0.56, 0, −0.41)", "distance_to_the_next_conduction_band_eV": 0.5, "hole_mass_mₑ": 1.2, "hole_masses_by_direction_mₑ": {"at 2° from [101]": 0.57, "along b": 2.2, "at 2° from [10−1]": 4.5}, "hole_mass_within_layers_mₑ": 1.6, "hole_density_of_states_mass_mₑ": 2.1, "effective_density_of_valence_states_at_300_K_per_cm3": 7.6e+19, "valence_top_at": "zone-boundary point k = (0, 1, 0)", "distance_to_the_next_valence_band_eV": 0.04}, "structure": {"cell": {"a": 6.769, "b": 12.288, "c": 6.781, "beta": 106.12}, "sites": [["In", "4g", 0, 0.1673, 0], ["I", "4i", 0.2331, 0, 0.2643], ["Br", "8j", 0.2387, 0.3214, 0.237]], "relaxed_in": "r²SCAN+rVV10", "starting_structure": "a calculated one from the Alexandria database"}, "ground_state": {"method": "r²SCAN+rVV10", "program": "dft", "energy_above_hull_meV_per_atom": 1, "magnetic_order": "none"}, "run_times": {"this_property": ["r²SCAN+rVV10 single point with band energies, 6 runs (8 atoms, 36 k-points): from 8 s (bands at 64 k-points) to 20 s (bands at 320 k-points) on 16 vCPUs (Intel Xeon), summing to 80 s.", "r²SCAN+rVV10 single point with band energies (8 atoms, 36 k-points, bands at 1 k-point): 20 s on 4 vCPUs (Intel Xeon).", "BoltzTraP2, band interpolation and Boltzmann transport (8 atoms, 7 bands, 683 irreducible k-points): 28 s on 4 vCPUs (AMD EPYC).", "Together these used 25 vCPU-minutes."]}}